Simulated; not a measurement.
{"material": "amorphous Al₆₁Nb₂₂Hf₁₇ oxide", "family": "amorphous high-κ oxides", "design": {"base": "Al", "second": "Nb", "second_percent": 22, "third": "Hf", "third_percent": 17, "fourth": null, "fourth_percent": 0, "nitrogen": 0}, "nominal_atomic_percent": {"Al": 21.75, "Hf": 6.06, "Nb": 7.84, "O": 64.35}, "method": "One cell of this glass, which learned potentials quenched from the melt and DFT then relaxed. One cell's values scatter about the glass's. Springs kept the hot anions from pairing. So fast a quench leaves more disorder than a real glass has, and the composition may really crystallise or unmix. VASP then calculated the cells in r²SCAN+rVV10 at one k-point, without spin. A cell counts as relaxed if no force is over 0.15 eV/Å. A learned potential proposes how the ions follow a strain or a field, and directions in which it slides are pinned. That can leave one cell's modulus a fifth too high. The moduli are Voigt's averages, an upper bound. Neighbours are counted within 1.32 times the cation's usual distance to its three nearest anions, and their means are over the cations. The mean bond length averages each kind of bond's median. The formation energy is from the elements' crystals and molecules, whose runs had their own cutoff and k-meshes, with no correction. The electrons' responses are plain r²SCAN's. The spectrum is of independent electrons on a finer mesh, with the empty bands raised by HSE06's shift. Tauc's line is fitted where α is 30,000 to 200,000 per cm, and no gap is given where it ends well below the cells' lowest transitions. The index is at 633 nm, from ε∞ in a finite field, with that spectrum's dispersion.", "check_against_measurements": {"summary": "Against measurements on dense films and bulk glasses of oxides and oxynitrides, this method's mean error, and its root-mean-square error in a change, were: density 1% low and 5% (45 cases); Young's modulus 18% low and 21% (29 cases); index 1% high and 3% (34 cases); dielectric constant κ 3% low and 37% (76 cases); Tauc gap 13% low and 23% (31 cases, and 1 with no value). Over amorphous materials of all sorts, they were 1% high and 2% for 50 bond lengths, and 1% high and 13% for 53 coordination numbers. No formation energy or thermal conductivity was compared.", "properties": {"density": {"bar": "met", "least_change_taken_as_resolved": "12%"}, "Young's modulus": {"bar": "missed, with an error in a change of 21% (23% among films), against a bar of 11% and 64% for predicting no change", "least_change_taken_as_resolved": "26%"}, "refractive index": {"bar": "missed, with an error in a change of 4.1% among films, against a bar of 3.5% and 19% for predicting no change", "least_change_taken_as_resolved": "7%"}, "dielectric constant κ": {"bar": "missed, with an error in a change of 37% (45% among films), against a bar of 15% and 90% for predicting no change", "least_change_taken_as_resolved": "57%"}, "Tauc gap": {"bar": "missed, with an error in a change of 23%, against a bar of 9% and 39% for predicting no change", "least_change_taken_as_resolved": "26%"}, "mean bond length": {"bar": "missed, with an error in a change of 2.7% among films, against a bar of 2% and 22% for predicting no change", "least_change_taken_as_resolved": "4%"}, "mean coordination number": {"bar": "missed, with an error in a change of 13% (15% among films), against a bar of 10% and 69% for predicting no change", "least_change_taken_as_resolved": "17%"}}}, "atoms_in_the_cell": {"Al": 22, "Hf": 6, "Nb": 8, "O": 65}, "density_g_per_cm3": 4.861, "youngs_modulus_gpa": 124.755, "mean_coordination": 5.194, "mean_bond_length_angstrom": 1.914, "formation_energy_ev_per_atom": -3.206, "bulk_modulus_gpa": 115.979, "shear_modulus_gpa": 47.23, "failures": [], "structure_from_the_learned_potential": {"cubic_cell_side_angstrom": 10.568, "positions_angstrom": {"Al": [[9.637, 9.658, 1.099], [8.558, 0.609, 6.065], [5.018, 8.01, 8.503], [1.58, 8.088, 6.41], [1.703, 2.806, 7.976], [9.557, 8.649, 6.694], [3.431, 0.149, 8.203], [4.719, 6.619, 4.488], [8.554, 7.905, 9.469], [9.823, 3.596, 1.927], [0.04, 7.726, 3.72], [6.966, 9.673, 7.877], [3.917, 9.953, 5.122], [6.669, 4.045, 2.153], [4.973, 3.685, 4.492], [6.52, 8.872, 5.264], [5.244, 4.498, 7.085], [8.095, 5.711, 7.881], [5.488, 1.483, 7.05], [7.995, 1.48, 1.069], [2.193, 1.853, 3.466], [1.195, 0.411, 6.163]], "Hf": [[5.721, 5.501, 10.16], [1.681, 8.661, 9.586], [8.462, 6.955, 1.755], [1.051, 1.203, 0.111], [6.033, 8.974, 0.771], [7.813, 5.816, 5.037]], "Nb": [[0.251, 5.263, 10.292], [4.331, 2.852, 10.064], [10.16, 2.883, 5.074], [3.061, 8.181, 2.518], [5.097, 0.814, 2.655], [2.097, 4.938, 2.905], [9.143, 2.71, 8.79], [2.787, 5.566, 8.284]], "O": [[9.096, 4.332, 4.692], [6.359, 7.214, 4.728], [2.34, 7.986, 0.868], [8.573, 9.053, 8.204], [3.414, 8.791, 8.358], [10.131, 10.52, 6.585], [10.417, 3.214, 0.285], [6.004, 9.458, 9.312], [4.425, 1.524, 1.04], [4.524, 5.18, 5.468], [9.916, 8.427, 2.241], [3.761, 4.803, 10.045], [5.058, 7.427, 10.357], [8.193, 8.811, 0.372], [0.599, 8.435, 7.861], [9.565, 0.798, 1.332], [2.273, 9.614, 5.872], [3.509, 0.676, 3.849], [0.679, 3.284, 6.511], [6.971, 4.991, 6.766], [7.055, 0.676, 7.116], [2.204, 1.204, 7.374], [7.303, 6.679, 9.122], [8.128, 3.004, 1.982], [1.084, 1.431, 4.731], [7.921, 1.85, 9.896], [2.5, 2.511, 9.801], [6.747, 0.311, 1.597], [5.676, 10.148, 4.355], [8.799, 6.796, 6.691], [5.664, 2.461, 3.28], [8.922, 1.549, 4.641], [2.318, 6.547, 6.775], [8.813, 2.432, 7.017], [9.79, 6.933, 10.23], [4.71, 1.47, 8.695], [0.124, 8.09, 5.406], [5.349, 2.915, 6.083], [5.488, 3.762, 0.852], [0.525, 3.453, 3.227], [4.712, 6.186, 8.098], [9.78, 5.301, 1.494], [1.723, 4.935, 1.147], [9.099, 4.657, 8.939], [3.187, 3.449, 3.703], [3.264, 3.882, 7.573], [3.682, 6.225, 2.961], [1.65, 6.527, 9.559], [0.186, 1.809, 8.799], [7.154, 5.469, 1.102], [0.253, 9.791, 10.424], [4.394, 9.476, 1.926], [4.438, 0.146, 6.646], [1.763, 1.445, 1.854], [1.597, 8.786, 3.32], [1.137, 4.372, 8.796], [8.95, 6.802, 3.695], [2.476, 10.556, 9.752], [6.703, 7.803, 2.143], [5.755, 3.865, 8.804], [6.358, 4.761, 3.752], [1.067, 6.214, 3.645], [8.144, 9.411, 5.642], [5.955, 8.527, 6.98], [3.941, 8.212, 4.523]]}}, "structure_relaxed_by_dft": {"cubic_cell_side_angstrom": 10.56, "positions_angstrom": {"Al": [[9.629, 9.646, 1.073], [8.539, 0.573, 6.022], [5.022, 7.996, 8.492], [1.588, 8.079, 6.41], [1.725, 2.801, 7.984], [9.556, 8.634, 6.692], [3.439, 0.141, 8.201], [4.699, 6.606, 4.478], [8.545, 7.901, 9.461], [9.819, 3.583, 1.928], [0.039, 7.754, 3.707], [6.963, 9.671, 7.867], [3.91, 9.952, 5.113], [6.653, 4.011, 2.165], [4.97, 3.679, 4.491], [6.504, 8.854, 5.246], [5.237, 4.503, 7.084], [8.098, 5.705, 7.873], [5.491, 1.482, 7.043], [7.981, 1.469, 1.068], [2.154, 1.876, 3.479], [1.191, 0.41, 6.17]], "Hf": [[5.734, 5.498, 10.169], [1.685, 8.651, 9.578], [8.446, 6.952, 1.76], [1.054, 1.192, 0.112], [6.013, 8.965, 0.775], [7.802, 5.809, 5.033]], "Nb": [[0.252, 5.264, 10.287], [4.327, 2.868, 10.035], [10.12, 2.883, 5.148], [3.027, 8.162, 2.535], [5.056, 0.819, 2.634], [2.076, 4.917, 2.895], [9.158, 2.707, 8.791], [2.794, 5.562, 8.298]], "O": [[9.128, 4.359, 4.686], [6.341, 7.198, 4.719], [2.3, 7.982, 0.88], [8.565, 9.05, 8.198], [3.416, 8.779, 8.348], [10.114, 10.52, 6.575], [10.4, 3.209, 0.27], [6.007, 9.443, 9.302], [4.406, 1.524, 1.027], [4.517, 5.172, 5.469], [9.911, 8.426, 2.222], [3.759, 4.814, 10.051], [5.051, 7.414, 10.343], [8.179, 8.788, 0.377], [0.596, 8.424, 7.854], [9.557, 0.791, 1.315], [2.271, 9.611, 5.874], [3.49, 0.692, 3.849], [0.714, 3.303, 6.535], [6.972, 4.984, 6.765], [7.069, 0.687, 7.107], [2.206, 1.194, 7.377], [7.306, 6.663, 9.124], [8.126, 2.99, 1.982], [1.052, 1.45, 4.753], [7.926, 1.843, 9.884], [2.492, 2.503, 9.796], [6.724, 0.31, 1.596], [5.662, 10.131, 4.344], [8.797, 6.796, 6.689], [5.653, 2.475, 3.25], [8.87, 1.571, 4.638], [2.323, 6.538, 6.785], [8.849, 2.482, 6.991], [9.808, 6.938, 10.188], [4.718, 1.464, 8.687], [0.135, 8.081, 5.401], [5.351, 2.912, 6.081], [5.474, 3.754, 0.852], [0.538, 3.468, 3.227], [4.729, 6.175, 8.09], [9.765, 5.29, 1.48], [1.722, 4.913, 1.128], [9.114, 4.66, 8.926], [3.184, 3.443, 3.711], [3.298, 3.862, 7.608], [3.692, 6.2, 2.959], [1.678, 6.517, 9.569], [0.193, 1.789, 8.794], [7.152, 5.448, 1.122], [0.249, 9.781, 10.392], [4.37, 9.453, 1.924], [4.443, 0.146, 6.638], [1.75, 1.451, 1.864], [1.587, 8.853, 3.316], [1.147, 4.367, 8.798], [8.94, 6.812, 3.694], [2.486, 10.538, 9.752], [6.677, 7.78, 2.142], [5.76, 3.872, 8.807], [6.376, 4.742, 3.768], [1.091, 6.277, 3.561], [8.134, 9.382, 5.63], [5.958, 8.519, 6.97], [3.917, 8.2, 4.525]]}}, "run_times": ["melt and quench on the learned potential PET-MAD-S 1.6 (with VASP's single points, to correct its pressure), 6 runs (101 atoms): 3,807 to 4,363 s each on 4 vCPUs (Intel Xeon).", "r²SCAN+rVV10 relaxation in VASP, 6 runs (101 atoms): 318 to 617 s each on 16 vCPUs (AMD EPYC, Intel Xeon).", "r²SCAN response to a field in VASP, 4 runs (101 atoms): 1,730 to 1,880 s each on 16 vCPUs (AMD EPYC).", "r²SCAN+rVV10 force constants in VASP, 4 runs (101 atoms): 677 to 873 s each on 16 vCPUs (AMD EPYC, Intel Xeon).", "r²SCAN+rVV10 elastic constants in VASP, 6 runs (101 atoms): 851 to 1,179 s each on 16 vCPUs (AMD EPYC, Intel Xeon).", "HSE06 levels in VASP, 4 runs (101 atoms): 129 to 220 s each on 16 vCPUs (AMD EPYC, Intel Xeon).", "r²SCAN optical spectrum in VASP, 4 runs (101 atoms): 590 to 790 s each on 16 vCPUs (AMD EPYC)."]}